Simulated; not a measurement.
{"fragment": "TiCp(NH)Cl", "formula": "TiC5H6NCl", "abbreviations": {"Cp": "cyclopentadienyl, C5H5"}, "face": "TiN(100)", "about": "Part of a network of reactions for the thermal atomic layer deposition of TiN on itself. The slab was cut from the crystal at rev-vdW-DF2's lattice (a = 4.230 Å), and is 6.4 Å thick, with its lowest 50% of atoms held and N and Ti outermost. In rev-vdW-DF2 it had the lowest surface energy of 6 endings with the film's own formula, of 6 low-index faces that aren't polar, each in its smallest cell. In rev-vdW-DF2's tests of this slab with Cl, CO and an adatom, a finer k-mesh than the energies' moved an energy of adsorption by up to 0.03 eV (1.4%), a wider cell (where the site was the same) by 0.010 eV (0.5%), and more held layers by 0.12 eV (6.2%), where the percentages are of those energies' mean size. Its low work function can bring the program's warning of density in the vacuum, but 7.5 Å more vacuum moved the energies of NH₃, NH₂ and Br by under 0.001 eV (0.1% of their binding). Vibrations are taken on a rigid slab, so by the reduced mass the stretch of a bond to one of its N, other than H's, can be a quarter or more too low.", "method": "Plane-wave PAW DFT. rev-vdW-DF2 made the structures and vibrations, from starts that learned potentials proposed, and r²SCAN+rVV10, optB88-vdW and RPBE are single points on those structures. optB88-vdW is close kin to rev-vdW-DF2, so their agreement shows little, and RPBE has no dispersion, so it binds large fragments too weakly. A star marks what is adsorbed. Each fragment is alone in its cell on a clean face, where a film that grows is crowded and rough. Energies are electronic, with no zero-point energy unless they say so. The slab is Ti48N48, with its lowest 48 atoms held, in a cell of 1.07 nm² by 25 Å, with a dipole correction. Its k-mesh is 2×2 shifted for structures and 3×3 for energies, which are extrapolated from a Gaussian smearing of 0.2 eV. Each energy had a search for lower electronic states. rev-vdW-DF2's also tested for a magnet, and the other methods have spin only where it found one. Free molecules and solids were relaxed in rev-vdW-DF2 too, in cells and meshes of their own, and each method has one cutoff for them and the slab. Atoms count as bonded within 1.22 times the sum of their covalent radii plus 0.1 Å, and hollows of different stacking aren't told apart. Wavenumbers are with the slab held still, so by the reduced mass the stretch of a bond to one of its atoms is too low, by up to about half where that atom is much the lighter.", "search": "The learned potential PET-MAD relaxed 112 starts, which were made by docking it at random sites. It then tried 96 changes to the lowest. Another learned potential relaxed 144 more starts. DFT relaxed 2 of the proposed structures.", "known_errors": ["Against 9 binding energies of H, O and small molecules on Ru, Rh and Ir, derived from measurements, the mean absolute error was 0.33 eV (29% of the mean size) in rev-vdW-DF2, 0.49 (43%) in r²SCAN+rVV10, 0.33 (29%) in optB88-vdW and 0.29 (25%) in RPBE. In rev-vdW-DF2, all of them were too strong. RPBE's error is mostly that of NH₃ and two alkanes, which it binds too weakly or not at all. In rev-vdW-DF2, 7 differences between them of over 0.2 eV (0.61 on average) were 25% off, and 100% had the right sign. So rev-vdW-DF2 missed our pass mark (0.2 eV and 25%, with differences under 50% off and 85% right in sign). Trends between faces are barely tested. No measured case had a halogen, a precursor or a large ligand, or was on Mo or a compound.", "In all 26 whole reactions that were checked against tabulated enthalpies (of metal halides, carbonyls and RuO₄), all four methods put the way from the gaseous precursor to the film too far uphill, by a mean 1.6 to 1.9 eV a molecule (47% to 57% of the mean size). Their spread doesn't show this error, and how it's shared among the steps is unknown.", "A random 75 early fragments were searched again, about three times as hard and from another seed. In rev-vdW-DF2 that found a state over 0.1 eV lower (3% of a mean formation energy) in 6 of them, by at most 0.8 eV. The larger ones among them had had about 50 to 65 starts on PET-MAD, where later ones have 112."], "first_starts_that_became_something_else_on_PET-MAD": {"Ti([CH]1[CH][CH]2[CH][NH]2[CH]1)Cl*": 3, "Ti(CHCHCHCHCH)(NH)Cl*": 1, "TiCpCl* + NH*": 1}, "formation_energy_eV": {"reaction": "Ti(solid) + 5 CH4(g) + HCl(g) + NH3(g) → TiCp(NH)Cl* + 9 H2(g)", "rev-vdW-DF2": 1.01, "r²SCAN+rVV10": 1.26, "optB88-vdW": 0.67, "RPBE": 3.34, "range": "2.67 eV, 170% of their mean size (0.59 eV without RPBE)", "signs": "agree"}, "in_rev-vdW-DF2": {"bonded": "Ti to 1 N and 4 Ti; Cl to 1 Ti; N to 1 Ti", "bonds_to_the_slab_Å": {"Ti1–N(s)": [2.04], "Ti1–Ti(s)": [2.83, 3.05, 3.17, 3.32], "Cl12–Ti(s)": [2.52], "N13–Ti(s)": [2.02]}, "own_bonds_Å": {"Ti1–C2": 2.42, "Ti1–C4": 2.41, "C2–C4": 1.42, "Ti1–C6": 2.37, "C4–C6": 1.41, "Ti1–C8": 2.35, "C6–C8": 1.42, "Ti1–C10": 2.4, "C2–C10": 1.41, "C8–C10": 1.44, "Ti1–Cl12": 2.39, "Ti1–N13": 1.84}, "bader_charge_e": -0.43, "bader_charges_e": {"Ti1": 1.7, "C2": -0.12, "C4": -0.13, "C6": -0.11, "C8": -0.23, "C10": -0.17, "Cl12": -0.68, "N13": -1.25}, "work_function_eV": {"clean": 3.17, "with_it": 3.38}, "d_band_centre_of_the_bonded_atoms_when_clean_eV": 0.79, "largest_move_of_a_slab_atom_Å": 0.22, "wavenumbers_cm-1": "47 80 91 99 113 162 187 204 231 270 297 344 374 445 497 600 601 646 703 776 780 800 826 829 878 887 981 999 1042 1053 1115 1235 1342 1357 1413 1427 3067 3113 3134 3146 3155 3418", "structure_Å": "Ti1 0.00 0.00 2.14; C2 -1.46 -0.54 4.00; H3 -2.18 0.19 4.34; C4 -0.11 -0.65 4.46; H5 0.36 -0.02 5.21; C6 0.51 -1.69 3.73; H7 1.54 -2.02 3.83; C8 -0.43 -2.21 2.80; H9 -0.28 -3.11 2.19; C10 -1.66 -1.50 2.98; H11 -2.60 -1.70 2.46; Cl12 -0.78 2.23 2.48; N13 1.81 0.29 2.08; H14 2.62 0.19 2.71; Ti(s) 0.19 -2.23 -0.11; Ti(s) -0.67 2.04 -0.03; Ti(s) 1.89 0.35 0.06; Ti(s) -2.37 -0.51 -0.12; N(s) -0.24 -0.09 0.12"}, "run_times": ["a search for a fragment's poses with the learned potential PET-MAD (110 atoms): 763 s on 16 vCPUs (AMD EPYC).", "relaxations with a learned potential, and not DFT (110 atoms): 22 s on one shared H100.", "rev-vdW-DF2 relaxation of a slab, 3 runs (96 to 110 atoms): 72 to 371 s each on 16 vCPUs (AMD EPYC, Intel Xeon).", "rev-vdW-DF2 single point on a slab, with a search for lower electronic states, 3 runs (96 to 110 atoms): 53 to 339 s each on 16 vCPUs (AMD EPYC, Intel Xeon).", "r²SCAN+rVV10 single point on a slab, with a search for lower electronic states, 2 runs (96 to 110 atoms): 141 to 190 s each on 16 vCPUs (AMD EPYC).", "optB88-vdW single point on a slab, with a search for lower electronic states, 2 runs (96 to 110 atoms): 53 to 175 s each on 16 vCPUs (AMD EPYC, Intel Xeon).", "RPBE single point on a slab, with a search for lower electronic states, 2 runs (96 to 110 atoms): 54 to 125 s each on 16 vCPUs (AMD EPYC, Intel Xeon).", "rev-vdW-DF2 force constants of an adsorbate by finite differences in the DFT code, 3 runs (110 atoms): 504 to 1,016 s each on 16 vCPUs (AMD EPYC, Intel Xeon)."]}